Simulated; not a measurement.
{"formula": "Pb3Se2Br2", "space_group": "C2/m", "property": "spin–orbit splittings at the band edges", "method": {"name": "r²SCAN with spin–orbit coupling", "program": "dft", "known_error": "In our tests on 11 semiconductors with no atom heavier than tellurium, r²SCAN's split-off energies were typically 5% under the measured ones (in Carrier and Wei, arXiv:cond-mat/0403409), while its gaps are usually too narrow, and its spin splittings have had only one test against measurement (Sakano et al., arXiv:1205.3005)."}, "notes": ["The bands, and so the gap, were made self-consistent with spin–orbit coupling, with no atom moved.", "The crystal has an inversion, which with time reversal keeps every level twofold, so no band's spins are split.", "Coordinates of k are in the reciprocal axes of the conventional cell.", "The remaining notes are on the crystal's structure and ground state.", "Without spin–orbit coupling, the gap in r²SCAN+rVV10 of a compound of Pb, Bi or Po can be far wider than the real one, as it is in PbTe and Bi₂Te₃.", "With spin–orbit coupling a gap in r²SCAN+rVV10 is usually too narrow, so it needn't be nearer the real one than the gap without."], "values": {"r²SCAN_gap_without_the_coupling_eV": 1.48, "r²SCAN_gap_with_the_coupling_eV": 0.95, "valence_top_at": "zone-boundary point k = (1, 0, 0)", "conduction_bottom_at": "zone-boundary point k = (1, 0, 0)", "valence_spin_splitting_meV": 0, "valence_spin_splitting_coefficient_α_eV_Å": 0, "conduction_spin_splitting_meV": 0, "conduction_spin_splitting_coefficient_α_eV_Å": 0}, "measured": ["Measured on Pb3Se2Br2 (cubic): band gap 1.48 eV."], "structure": {"cell": {"a": 14.288, "b": 4.33, "c": 7.548, "beta": 98.07}, "sites": [["Pb", "2a", 0, 0, 0], ["Pb", "4i", 0.2492, 0, 0.7625], ["Se", "4i", 0.3685, 0, 0.1073], ["Br", "4i", 0.1146, 0, 0.3702]], "relaxed_in": "r²SCAN+rVV10", "starting_structure": "a calculated one from the Alexandria database"}, "ground_state": {"method": "r²SCAN+rVV10", "program": "dft", "energy_above_hull_meV_per_atom": 42, "magnetic_order": "none"}, "notes_on_the_results": {"notes": ["Without the coupling, neither edge is a threefold level that lies clear of the other bands, so no split-off energy is given."]}, "run_times": {"this_property": ["r²SCAN single point, 2 runs (7 atoms): 7 s (48 k-points) and 11 s (200 k-points) on 4 vCPUs (AMD EPYC).", "r²SCAN single point with band energies, 2 runs (7 atoms, 48 k-points): 11 s (bands at 33 k-points) and 12 s (bands at 97 k-points) on 4 vCPUs.", "r²SCAN+SOC single point with band energies (7 atoms, 48 k-points, with a search for the band edges over many further k-points): 7 s on 16 vCPUs (Intel Xeon).", "Together these used 4.6 vCPU-minutes."]}}